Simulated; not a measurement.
{"formula": "RuAgZn2", "space_group": "P4/mmm", "property": "electric field gradients and quadrupole couplings", "method": {"name": "r²SCAN", "program": "dft", "known_error": "In our tests on 74 crystals, 83 quadrupole couplings of various elements lay typically 10% from the measured ones, and within 25% four times in five, though small ones can be far off."}, "notes": ["The gradients are for atoms at rest. Vzz is the tensor's principal value of largest size. A coupling is the size of eQVzz/h, for the isotope's tabulated quadrupole moment Q (Stone, IAEA, INDC(NDS)-0833, 2021)."], "caution": "Some of these results are doubtful; see the notes after them.", "structure": {"cell": {"a": 4.16, "c": 3.272}, "sites": [["Ru", "1a", 0, 0, 0], ["Ag", "1c", 0.5, 0.5, 0], ["Zn", "2e", 0, 0.5, 0.5]], "relaxed_in": "r²SCAN", "starting_structure": "a calculated one from the Alexandria database"}, "values": {"sites": {"Ru": {"Vzz_1e21_V_per_m2": -0.34, "asymmetry": 0.0, "isotope": "101Ru", "quadrupole_coupling_size_MHz": 3.77, "highest_NQR_line_MHz": 1.13}, "Ag": {"Vzz_1e21_V_per_m2": 12.1, "asymmetry": 0.0}, "Zn": {"Vzz_1e21_V_per_m2": 5.87, "asymmetry": 0.38, "Vzz_axis": "at right angles to c", "isotope": "67Zn", "quadrupole_coupling_size_MHz": 17.3, "highest_NQR_line_MHz": 5.06}}}, "ground_state": {"method": "r²SCAN", "program": "dft", "energy_above_hull_meV_per_atom": 62, "magnetic_order": "none"}, "notes_on_the_results": {"notes": ["At Ru and Ag, a coarser mesh of k-points may change the gradient by up to a quarter, or by 0.04 × 10²¹ V/m² where it is small."]}, "run_times": {"this_property": ["r²SCAN single point with electric field gradients (4 atoms, 17,328 k-points): 14 s on 16 vCPUs (AMD EPYC).", "r²SCAN single point with electric field gradients (4 atoms, 6,664 k-points): 26 s on 4 vCPUs (AMD EPYC).", "Together these used 5.5 vCPU-minutes."]}}